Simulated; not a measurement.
{"formula": "VIr", "space_group": "Cmmm", "property": "magnetic ground state among collinear orders", "method": {"name": "r²SCAN", "program": "dft", "known_error": "On metals of V to Ni other than oxides and halides in our tests, it told rightly whether a magnet has a net moment or is an antiferromagnet in 82 of 96, made strong magnets' net moments 14% too large on average, and gave moments to 13 of 22 that have no magnetic order. Its competing phases and elements may have used any of our builds. Put on one zero, their energies agreed within 0.13 meV per atom in nine of ten, but about one magnetic run in fifty ended in another state."}, "notes": ["The moments are spins alone, and a site's is that within a sphere whose radius is about 0.4 of its atom's shortest bond.", "A label such as V3 counts that element's sites, in the structure's order.", "The values with spin–orbit coupling rest on a further run, with no atom moved and the spins started along c. All the others leave it out.", "A crystal with this formula and space group has been made, but this one began from another, predicted structure, and needn't have the same arrangement of atoms.", "Plain r²SCAN's moments in the antiferromagnetic metals that we tested were about right where the measured ones are large, but 1 to 2 μB too high where those are about 2 μB or less. Plain r²SCAN also gives moments, small or large, to many metals that have no magnetic order."], "caution": "Some of these results are doubtful; see the notes after them.", "values": {"magnetic_order": "antiferromagnetic", "kind_of_order_is_decided_in_this_method": true, "net_moment_μB_per_formula_unit": 0.0, "site_moments_μB": {"V3": [0.68, -0.68]}, "with_spin_orbit": {"sizes_of_spin_moments_μB": {"V": {"from": 0.0, "to": 0.68}}}, "without_it_on_the_same_k_points": {"sizes_of_spin_moments_μB": {"V": {"from": 0.0, "to": 0.68}}}, "list_of_orders": [{"order": "the ground state's order (spins opposed in all of the V3–V3 pairs at 3.32 Å and all at 3.61 Å)", "energy_meV_per_magnetic_atom": -6.5}, {"order": "spins opposed in all of the V3–V3 pairs at 3.32 Å and none at 3.61 Å (0.5 μB on V)", "energy_meV_per_magnetic_atom": -3.0}, {"order": "no moments", "energy_meV_per_magnetic_atom": 0}]}, "structure": {"cell": {"a": 7.141, "b": 7.741, "c": 3.966}, "sites": [["V", "2a", 0, 0, 0], ["V", "2b", 0.5, 0, 0], ["V", "4j", 0, 0.2148, 0.5], ["Ir", "4e", 0.25, 0.25, 0], ["Ir", "4h", 0.2779, 0, 0.5]], "relaxed_in": "r²SCAN", "starting_structure": "a calculated one from the Alexandria database"}, "ground_state": {"method": "r²SCAN", "program": "dft", "energy_above_hull_meV_per_atom": 27}, "notes_on_the_results": {"notes": ["By their coarse meshes of k-points, the list's energies can be several meV off.", "The crystal lies 27 meV per atom above another structure of this formula, a measured one (COD 2310206) in space group Cmmm too but with its atoms arranged differently.", "Spins are opposed in all of the V3–V3 pairs at 3.33 Å and in all at 3.61 Å. The spins form alternating (110) layers, 2.2 to 3.0 Å apart. DFT often gives a metal weak moments that the real one lacks, so this one's may not be real.", "This is the lowest state found from 12 collinear starts. The list's distances and energies, per magnetic atom, are from rougher runs with fewer k-points, on the structure relaxed from parallel spins. With the two compared states relaxed and with the full k-points, this state lies 6.6 meV per magnetic atom below the state without moments. The atoms that count as magnetic here are half of the V."]}}